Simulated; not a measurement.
{"formula": "Li2CaThS4", "space_group": "P2/m", "property": "spin–orbit splittings at the band edges", "method": {"name": "r²SCAN with spin–orbit coupling", "program": "dft", "known_error": "In our tests on 11 semiconductors with no atom heavier than tellurium, r²SCAN's split-off energies were typically 5% under the measured ones (in Carrier and Wei, arXiv:cond-mat/0403409), while its gaps are usually too narrow, and its spin splittings have had only one test against measurement (Sakano et al., arXiv:1205.3005)."}, "notes": ["The bands, and so the gap, were made self-consistent with spin–orbit coupling, with no atom moved.", "The crystal has an inversion, which with time reversal keeps every level twofold, so no band's spins are split.", "Coordinates of k are in the reciprocal axes of the conventional cell.", "The remaining notes are on the crystal's structure and ground state.", "The gap in r²SCAN is typically 20 to 30% too narrow, by our tests."], "structure": {"cell": {"a": 6.562, "b": 4.075, "c": 6.904, "beta": 109.43}, "sites": [["Li", "1a", 0, 0, 0], ["Li", "1f", 0, 0.5, 0.5], ["Ca", "1e", 0.5, 0.5, 0], ["Th", "1g", 0.5, 0, 0.5], ["S", "2m", 0.2488, 0, 0.7477], ["S", "2n", 0.2454, 0.5, 0.2574]], "relaxed_in": "r²SCAN", "starting_structure": "a calculated one from the Alexandria database"}, "values": {"r²SCAN_gap_without_the_coupling_eV": 2.52, "r²SCAN_gap_with_the_coupling_eV": 2.51, "valence_top_at": "near k = (0, 0.08, 0)", "conduction_bottom_at": "Γ", "valence_spin_splitting_meV": 0, "valence_spin_splitting_coefficient_α_eV_Å": 0, "conduction_spin_splitting_meV": 0, "conduction_spin_splitting_coefficient_α_eV_Å": 0}, "ground_state": {"method": "r²SCAN", "program": "dft", "energy_above_hull_meV_per_atom": 44, "magnetic_order": "none"}, "notes_on_the_results": {"notes": ["Without the coupling, neither edge is a threefold level that lies clear of the other bands, so no split-off energy is given."]}, "run_times": {"this_property": ["r²SCAN+SOC single point with band energies (8 atoms, 54 k-points, with a search for the band edges over many further k-points): 11 s on 16 vCPUs (Intel Xeon)."]}}